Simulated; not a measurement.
{"formula": "Ca4Rh2Zn3", "space_group": "C2/m", "property": "Bader charges", "method": {"name": "r²SCAN, with Bader's analysis of the density", "program": "our DFT code", "known_error": "In our tests on over 100 crystals, our DFT code's and VASP's mean charges of an element differed by 0.01 e in the median, and by about 0.3 e at most, in perchlorates, where our DFT code's match a calculation with all the electrons."}, "notes": ["Sites are numbered by element in the order of the structure's list, and are given only where an element's atoms differ by 0.05 e or more.", "A Bader charge is not an oxidation state: in a salt it's usually smaller, and in an alloy it also counts how the atoms share the space.", "Our own script averages the atoms' charges, and gives any maximum of the density on a bond between two like atoms of a non-metal or metalloid to those atoms.", "Electrons between the atoms, as in an electride, count as an atom's unless the density has a maximum there."], "values": {"mean_charges_e": {"Ca": 1.22, "Rh": -1.55, "Zn": -0.59}, "charges_of_unlike_sites_e": {"Zn1": -0.17, "Zn2": -0.8}, "mean_basin_volumes_Å3": {"Ca": 17.9, "Rh": 29.7, "Zn": 26.2}}, "structure": {"cell": {"a": 15.646, "b": 4.036, "c": 7.043, "beta": 109.71}, "sites": [["Ca", "4i", 0.2288, 0, 0.1834], ["Ca", "4i", 0.4266, 0, 0.6339], ["Rh", "4i", 0.4071, 0, 0.0525], ["Zn", "2a", 0, 0, 0], ["Zn", "4i", 0.0977, 0, 0.7371]], "relaxed_in": "r²SCAN", "starting_structure": "a calculated one from the Alexandria database"}, "ground_state": {"method": "r²SCAN", "program": "our DFT code", "energy_above_hull_meV_per_atom": 16, "magnetic_order": "none"}, "run_times": {"this_property": ["Our DFT code, r²SCAN single point with Bader charges (9 atoms, 432 k-points): 14 s on 16 vCPUs (AMD EPYC)."]}}